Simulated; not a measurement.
{"formula": "PrHBr2", "space_group": "R3m", "property": "band gap", "method": {"name": "HSE06, without phonons or spin–orbit coupling", "program": "our DFT code"}, "notes": ["Real 4f levels can lie within the gap, and absorb light below it.", "Coordinates of k are in the reciprocal axes of the conventional cell.", "The remaining notes are on the crystal's structure and ground state.", "Pr is calculated as trivalent, with its 4f electrons held in the core, so their moment and levels are left out. Its PAW file is pslibrary's, regenerated with an added f projector that was set by agreement with VASP."], "values": {"band_gap_eV": 4.62, "gap_type": "direct", "valence_top_at": "zone-boundary point k = (0, 0, 1.5)", "conduction_bottom_at": "zone-boundary point k = (0, 0, 1.5)", "least_direct_gap_eV": 4.62}, "structure": {"cell": {"a": 4.019, "c": 21.088}, "sites": [["Pr", "3a", 0, 0, 0], ["H", "3a", 0, 0, 0.3333], ["Br", "3a", 0, 0, 0.5738], ["Br", "3a", 0, 0, 0.7595]], "relaxed_in": "r²SCAN+rVV10", "starting_structure": "a calculated one from the Alexandria database"}, "ground_state": {"method": "r²SCAN+rVV10", "program": "our DFT code", "energy_above_hull_meV_per_atom": 0, "band_gap_eV": 4.07, "magnetic_order_without_4f_moments": "none"}, "notes_on_the_results": {"on_the_method": {"known_error": "In our tests on ten ionic halides to which it gave 4 to 6 eV, HSE06 was 1.1 to 2.6 eV narrower than the measured band gap."}}, "run_times": {"this_property": ["Our DFT code, HSE06 single point with band energies (4 atoms, 50 k-points, bands at 3 k-points): 14 s on 16 vCPUs (Intel Xeon)."]}}